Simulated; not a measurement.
{"formula": "Ca2Cu[B(OH)4]2(OH)4", "space_group": "P-1", "property": "relaxed structure and formation energy", "method": {"name": "r²SCAN", "program": "dft", "known_error": "On oxides and halides in our tests, it missed measured formation enthalpies by 0.07 eV per atom and volumes by 1% on average. Its competing phases and elements may have used any of our builds. Put on one zero, their energies agreed within 0.13 meV per atom in nine of ten, but about one magnetic run in fifty ended in another state."}, "notes": ["The hull is built from a list of measured and predicted phases of these elements, in the same method. Most of those were relaxed by a learned potential and then loosely by DFT, which in a few left the potential's cell as it was.", "In our tests the cohesive energies of 22 transition metals missed by 0.4 eV per atom on average, and a compound carries its elements' errors in proportion.", "The formation energy leaves out zero-point energy, which matters with so much hydrogen.", "A label such as H1 counts that element's sites, in the structure's order.", "A real form can lie above another if it is made at high pressure or temperature. DFT can also misrank two forms, as r²SCAN puts rutile above anatase, and hcp Co above bcc.", "Its gap is called direct or indirect in the zone of the magnetic cell, which is twice as large as the crystal's primitive cell and folds its bands.", "r²SCAN can choose the wrong magnetic order, or give one to a crystal that really has none."], "caution": "Some of these results are doubtful; see the notes after them.", "structure": {"cell": {"a": 5.666, "b": 5.692, "c": 8.032, "alpha": 83.28, "beta": 70.84, "gamma": 89.14}, "sites": [["Ca", "2i", 0.2235, 0.4957, 0.7619], ["Cu", "1a", 0, 0, 0], ["H", "2i", 0.0489, 0.0452, 0.6285], ["H", "2i", 0.2029, 0.2277, 0.1759], ["H", "2i", 0.1928, 0.636, 0.3794], ["H", "2i", 0.3021, 0.7091, 0.0417], ["H", "2i", 0.4391, 0.06, 0.8983], ["H", "2i", 0.4819, -0.0044, 0.3835], ["B", "2i", 0.2499, 0.2824, 0.4095], ["O", "2i", 0.1038, 0.2119, 0.5969], ["O", "2i", 0.0948, 0.2432, 0.2981], ["O", "2i", 0.1453, 0.6932, 0.0205], ["O", "2i", 0.3153, 0.1735, 0.9475], ["O", "2i", 0.3246, 0.5328, 0.3954], ["O", "2i", 0.4896, 0.1638, 0.3494]], "relaxed_in": "r²SCAN", "before_relaxation": {"source": "a measured one from the Crystallography Open Database", "space_group": "P-1", "cell": {"a": 5.649, "b": 5.762, "c": 7.977, "alpha": 83.69, "beta": 70.39, "gamma": 88.53}, "sites": [["Ca", "2i", 0.226, 0.4921, 0.7591], ["Cu", "1a", 0, 0, 0], ["H", "2i", 0.058, 0.096, 0.615], ["H", "2i", 0.172, 0.226, 0.194], ["H", "2i", 0.232, 0.619, 0.387], ["H", "2i", 0.265, 0.705, 0.04], ["H", "2i", 0.427, 0.077, 0.935], ["H", "2i", 0.474, 0.043, 0.418], ["B", "2i", 0.252, 0.279, 0.4068], ["O", "2i", 0.0978, 0.2121, 0.5945], ["O", "2i", 0.1028, 0.2467, 0.2907], ["O", "2i", 0.1455, 0.6939, 0.0192], ["O", "2i", 0.3239, 0.1596, 0.9316], ["O", "2i", 0.3258, 0.5261, 0.3983], ["O", "2i", 0.4894, 0.1523, 0.3538]]}}, "values": {"formation_energy_eV_per_atom": -1.654, "energy_above_hull_meV_per_atom": 7, "cohesive_energy_eV_per_atom": 4.5, "band_gap_eV": 2.0, "gap_is_direct": false, "least_direct_gap_eV": 2.02, "density_g_per_cm3": 2.52, "volume_Å3_per_atom": 8.38, "magnetic_order": "antiferromagnetic", "kind_of_order_is_decided_in_this_method": true, "net_moment_μB_per_formula_unit": 0.0, "dimensions_of_bonding": 3, "is_polar": false, "nearest_neighbours_Å": {"H–O": 0.96, "B–O": 1.47, "Cu–O": 1.93, "Ca–O": 2.39}, "neighbours": {"Ca": "8 O (7 at 2.39 to 2.47 and 1 at 2.79 Å)", "Cu": "4 O (2 at 1.93 and 2 at 1.95 Å) [CuO₄ square, angles 86 to 94°]", "H1, H2 and H3": "1 O at 0.98 to 0.99 Å, facing 1 O at 1.79 to 1.84 Å (O–H···O 163 to 172°)", "H4, H5 and H6": "1 O at 0.96 to 0.97 Å, facing 1 O at 2.28 to 2.41 Å (O–H···O 122 to 167°)", "B": "4 O (3 at 1.47 and 1 at 1.48 Å)", "O1, O2 and O6": "1 H at 0.96 to 0.99 Å, 1 B at 1.47 to 1.48 Å and 1 Ca at 2.44 to 2.45 Å", "O3": "1 H at 0.97 Å, 1 Cu at 1.93 Å and 2 Ca at 2.39 and 2.41 Å", "O4": "1 H at 0.96 Å, 1 Cu at 1.95 Å and 1 Ca at 2.39 Å", "O5": "1 H at 0.98 Å, 1 B at 1.47 Å and 2 Ca at 2.47 and 2.79 Å"}, "shortest_distances_of_other_pairs_Å": {"Ca–B": 3.07, "Ca–Cu": 3.24, "Ca–Ca": 3.84}, "lowest_mixture_of_other_formulas": [{"formula": "H2O", "space_group": "Cmc2_1", "share_of_atoms": 0.517, "formation_energy_eV_per_atom": -1.045, "structure_is_from": "the Materials Project"}, {"formula": "CaBO2(OH)", "space_group": "P2_1/c", "share_of_atoms": 0.414, "formation_energy_eV_per_atom": -2.575, "structure_is_from": "the Materials Project"}, {"formula": "CuO", "space_group": "C2/c", "share_of_atoms": 0.069, "formation_energy_eV_per_atom": -0.771, "structure_is_from": "the Materials Project"}], "energy_above_that_mixture_meV_per_atom": 5}, "measured": ["Measured at an unlisted temperature: a = 5.649 Å, b = 5.762 Å, c = 7.977 Å, α = 83.69°, β = 70.39° and γ = 88.53° (Nakai et al., American Mineralogist 71, 1236, 1986; COD 9001028). The relaxed volume is 0.1% smaller. In the measured cell, the relaxed fractional coordinates put every atom but H within 0.16 Å of its measured place, and every H within 0.40 Å. A measured place of H is often rough, above all where it was found with X-rays, which hardly see H and put it too near the atom that it is bonded to.", "Measured: density 2.523 g/cm³ (henmilite, X-ray density, X-ray diffraction).", "Measured: density 2.53 g/cm³ (henmilite).", "Measured: density 2.52 g/cm³ (henmilite, calculated from X-ray cell)."], "notes_on_the_results": {"notes": ["DFT reaches this structure both by itself and after a learned potential has taken the relaxation's first steps. Its relaxation looked for no distortion of lower symmetry, except any that an order of spins or orbitals brings. A separate calculation of its harmonic phonons, in the same method, gave an imaginary mode. That may mean that the crystal would distort at 0 K, but in a metal or a magnet it can also be only an error of that calculation. These values are for the structure as given.", "Through its 8 O, Ca shares edges with 2 Ca, 1 Cu and 2 B, and corners with 1 Cu and 1 B. Through its 4 O, Cu shares edges with 2 Ca, and corners with 2 Ca. Through its 4 O, B shares edges with 2 Ca, and a corner with 1 Ca.", "The formation energy is relative to fcc Ca, fcc Cu, H₂ molecules, α-rhombohedral B and O₂ molecules.", "The crystal lies 7 meV per atom above another structure of this formula, a measured one (COD 1565024) in space group P-1 too but with its atoms arranged differently. That structure has a formation energy of −1.661 eV per atom and 8.2 Å³ per atom, and is listed with 58 atoms in its primitive cell. On its own mesh of k-points, that structure's gap is 1.9 eV in r²SCAN (a full calculation may find another magnetic order, and a gap that differs by about 1 eV).", "Without a U, the gap in r²SCAN of a compound with moments on an open d shell can be several times too narrow."]}, "run_times": {"relaxation_and_ground_state": ["The learned potential PET-MAD, first guess at the structure, which DFT may not use (29 atoms): 13 s on 4 vCPUs (Intel Xeon).", "r²SCAN single point, 18 runs: from 7 s (29 atoms, 48 k-points, light settings) to 44 s (58 atoms, 96 k-points, spin-polarised) on 16 vCPUs (AMD EPYC), summing to 4.1 min.", "r²SCAN relaxation, 2 runs (29 atoms, spin-polarised): 19 s (48 k-points, 6 steps) and 19 s (32 k-points, 8 steps) on 16 vCPUs (AMD EPYC).", "r²SCAN single point with band energies, 2 runs (58 atoms, 96 k-points, spin-polarised): 70 s (bands at 64 k-points) and 85 s (bands at 107 k-points) on 16 vCPUs (AMD EPYC).", "Together these used 2.0 vCPU-hours."]}}